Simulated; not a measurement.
{"material": "amorphous Si₃N₄", "defect": "Ti in place of Si", "method": "These results are calculated by density functional theory, in the hybrid HSE06 unless a key names another functional. The film is modelled by 6 periodic cells, with no surface, which were chosen from 32 for a low energy, a wide gap and few dangling bonds. First learned NEP potentials quenched them from the melt at about 20 K/ps and a chosen density, with springs against gas molecules, and the learned PET-MAD-S 1.6 annealed those. r²SCAN then aged each by keeping whichever of over 100 local disturbances lowered it, and r²SCAN+rVV10 relaxed it to zero stress. Plain r²SCAN then relaxed its atoms once more. Each site is a random Si atom of a cell. The film only relaxes about the defect, and isn't melted or annealed with it, so an impurity that was there during growth may be bonded otherwise. Our plane-wave PAW DFT code relaxed each charge at fixed volume and spin, first in r²SCAN (500 eV) from distorted starts and from the neighbouring charges' structures, and then in HSE06 (450 eV) from the best of those, at Γ. Spin–orbit coupling and zero-point motion are left out. Charged cells have Kumagai and Oba's correction, and vertical levels that of Gake et al., both in our own code, with the film's dielectric constants from perturbation theory in r²SCAN, at Γ in one to three of its cells.", "known_error": "In our tests, mostly on vacancies, H and main-group guests in oxides and nitrides, a site's thermodynamic level in HSE06 moved by 0.05 eV in VASP at the same structures (root mean square), by 0.2 in a cell four times as large, and by 0.2 with 60% more starts, which moved a mean of six sites by 0.1. Most hardly moved, and a few by 1 eV or more. Those starts moved HSE06's vertical levels by 0.4 eV, and formation energies in both HSE06 and r²SCAN by 0.2, apart from two sites in Si₃N₄. Where we compared them, HSE06's gaps of such cells lay from about 1.5 eV under measured ones (SiO₂ and AlN) to about 1 over (Nb₂O₅), so whether a level near an edge is in a real film's gap isn't settled.", "check_against_measurements": "We found no measured level of an identified defect in an amorphous nitride. In HSE06, eleven vertical levels in amorphous oxides were 0.9 eV from measured absorption, photoemission and detrapping energies (root mean square), which misses our bar of 0.6, though an absorption also has the attraction that these leave out. The error in a change was 1.2 eV, against 2.1 for predicting none. HSE06's thermodynamic levels in two silicate glasses failed against redox potentials in melts: under 80% of pairs were in order, and changes were worse than predicting none. A melt compensates each charge and these cells don't, and the errors follow the defect's charge, by about 1 eV for each unit.", "definitions": "A level is the Fermi level at which two relaxed charges are equal in energy, whatever barrier lies between them. A vertical level keeps the atoms of its first charge, and has no attraction between electron and hole. Each method's edges are its own highest filled and lowest empty levels of the same cell with nothing added. They can be tail states, and they and the film's own traps can lie on the miscoordinated atoms that a fast quench leaves. U is the level at which a charge gains an electron less that at which it loses one. It is given only at sites where every carrier is on or beside the defect, and the spin on the Ti changes in both steps with no bond between anions made or broken, so its mean needn't be the difference of the mean levels. A carrier counts as spread if under about half of it lies in a sphere of 15 atoms' volume. So small a cell can't hold a shallow, hydrogen-like state. A state with no unpaired electron is spin-restricted. Each method has its own state of each charge, which is the lowest that it found, except that one with a spread carrier has to be 0.7 eV lower to count, and one with a carrier trapped elsewhere 0.5 eV. Charges that weren't tried can be lower, as the film itself can trap further carriers. A bond is any contact within 0.45 Å of the covalent radii's sum that no third atom bridges at over 80°. Formation energies have the Fermi level at the method's own valence edge, and exchange atoms with ω-Ti and Si. They leave out what the glass itself gained, where undoing the defect shows a gain. If the Ti held all the change, its formal valence would be the charge plus 4. An atom's spin or share is that in its Voronoi cell.", "charges_tried": ["+1", "0", "−1", "−2"], "site": "5 of 6", "place_angstrom": [7.14, 9.31, 4.81], "bonds_of_the_Si_that_was_there_in_r2scan": "N at 1.65, N at 1.77, N at 1.78, N at 1.92 Å", "the_host_cells_atoms_by_number_of_bonds_in_r2scan": {"N": {"3": 62, "4": 2}, "Si": {"4": 46, "5": 2}}, "structure_before_relaxing_made_from_the_r2scan_host": {"lattice_angstrom": [[10.525, -0.231, 0.111], [-0.231, 10.888, -0.115], [0.111, -0.115, 10.634]], "positions_angstrom": {"N1": [6.14, 2.13, 5.63], "N2": [4.15, 8.65, 9.41], "N3": [0.0, 9.87, 6.11], "N4": [9.1, 1.1, 1.69], "N5": [2.66, 4.14, 2.03], "N6": [0.7, 3.73, 5.88], "N7": [0.6, 5.98, 2.21], "N8": [2.1, 9.37, 7.78], "N9": [10.3, 8.04, 4.06], "N10": [5.44, 8.87, 4.57], "N11": [0.12, 5.37, 7.87], "N12": [2.52, 6.54, 8.42], "N13": [10.25, 6.74, 10.46], "N14": [2.95, 8.1, 3.12], "N15": [2.86, 10.4, 5.28], "N16": [4.92, 2.4, 8.09], "N17": [0.61, 7.28, 6.35], "N18": [9.26, -0.08, 9.71], "N19": [9.66, 2.34, 9.97], "N20": [4.09, 3.38, 10.2], "N21": [3.01, 10.22, 1.38], "N22": [3.93, 6.18, 0.25], "N23": [1.98, 7.76, 0.43], "N24": [7.97, 9.68, 3.12], "N25": [8.22, 8.2, 5.68], "N26": [0.35, 0.19, 3.72], "N27": [6.12, 10.61, 1.55], "N28": [1.26, 1.12, 6.49], "N29": [5.15, 4.62, 6.05], "N30": [10.47, 2.83, 3.38], "N31": [7.03, 5.16, 3.85], "N32": [1.1, 1.26, 0.99], "N33": [8.49, 5.02, 9.68], "N34": [3.44, 2.35, 5.84], "N35": [2.41, 1.85, 3.49], "N36": [1.78, 5.57, 4.56], "N37": [8.13, 8.81, 0.47], "N38": [6.83, 9.54, 8.66], "N39": [6.42, 5.4, 0.99], "N40": [5.69, 7.95, 1.97], "N41": [5.95, 7.3, 7.39], "N42": [8.55, 3.98, 1.61], "N43": [3.24, 7.78, 5.89], "N44": [8.38, 3.35, 5.62], "N45": [6.32, 7.19, 10.03], "N46": [8.67, 6.76, 2.26], "N47": [4.72, 10.14, 7.23], "N48": [7.15, 2.58, 10.06], "N49": [4.84, 0.74, 3.73], "N50": [4.03, 1.66, 1.36], "N51": [7.44, 1.88, 3.26], "N52": [3.21, 0.65, 9.47], "N53": [7.64, 5.71, 6.67], "N54": [7.04, 10.66, 5.75], "N55": [5.97, 4.81, 8.76], "N56": [2.23, 3.36, 8.13], "N57": [9.67, 5.49, 4.77], "N58": [7.55, 1.21, 7.78], "N59": [4.93, 3.42, 3.47], "N60": [4.44, 6.27, 3.86], "N61": [1.66, 4.91, 10.36], "N62": [8.75, 7.65, 8.43], "N63": [0.15, 9.09, 1.59], "N64": [9.34, 1.27, 5.51], "Si65": [6.0, 5.54, 7.22], "Si66": [1.6, 10.38, 6.49], "Si67": [8.34, 9.19, 9.41], "Si68": [9.95, 9.41, 3.14], "Si69": [3.11, 4.68, 0.42], "Si70": [2.07, 8.8, 1.75], "Si71": [3.39, 1.04, 4.69], "Si72": [2.76, 0.76, 0.57], "Si73": [5.68, 3.25, 9.38], "Si74": [6.94, 5.61, 9.91], "Si75": [6.44, 10.62, 7.35], "Si76": [1.4, 4.75, 3.05], "Si77": [4.68, 0.23, 2.08], "Si78": [8.56, 3.54, 10.53], "Si79": [7.62, 5.35, 2.2], "Si80": [7.73, 0.42, 2.46], "Si81": [8.31, 1.43, 9.26], "Si82": [0.03, 0.45, 5.46], "Si83": [3.52, 10.02, 8.53], "Si84": [10.05, 1.04, 0.24], "Si85": [0.92, 6.4, 0.55], "Si86": [4.72, 7.88, 3.34], "Si87": [3.43, 2.38, 8.95], "Si88": [5.4, 6.75, 0.8], "Si89": [5.9, 2.08, 3.99], "Si90": [7.67, 7.37, 7.05], "Si91": [4.92, 2.91, 6.47], "Si92": [7.75, 1.63, 6.09], "Si93": [3.21, 7.25, 9.87], "Si94": [9.61, 6.15, 8.97], "Si95": [9.91, 2.84, 5.18], "Si96": [3.59, 2.8, 2.58], "Si97": [9.41, 7.81, 1.01], "Si98": [4.15, 9.3, 5.74], "Si99": [8.1, 4.95, 5.23], "Si100": [0.47, 5.53, 5.91], "Si101": [5.34, 4.91, 4.3], "Si102": [8.87, 2.61, 2.54], "Si103": [2.08, 7.7, 7.17], "Si104": [0.91, 1.52, 2.78], "Si105": [9.96, 6.51, 3.39], "Si106": [2.89, 6.87, 4.43], "Si107": [6.92, 9.07, 1.65], "Si108": [1.61, 4.97, 8.63], "Si109": [10.02, 8.13, 5.72], "Si110": [5.72, 8.21, 8.82], "Si111": [1.89, 2.71, 6.55], "Ti112": [7.14, 9.31, 4.81]}}, "gap_in_hse06_ev": 4.1, "gap_in_r2scan_ev": 3.12, "levels": [{"charges": "+1/0", "above_valence_edge_in_hse06_ev": 0.05, "below_conduction_edge_in_hse06_ev": 4.06, "above_valence_edge_in_r2scan_ev": -0.17, "notes_on_hse06": ["Here the spin changes on the atoms beside the Ti, and hardly on the Ti itself."]}, {"charges": "0/−1", "above_valence_edge_in_hse06_ev": 2.99, "below_conduction_edge_in_hse06_ev": 1.12, "above_valence_edge_in_r2scan_ev": 2.56}, {"charges": "−1/−2", "above_valence_edge_in_hse06_ev": 3.27, "below_conduction_edge_in_hse06_ev": 0.83, "above_valence_edge_in_r2scan_ev": 2.52}], "vertical_levels": [{"from_charge": "+1", "to_charge": "0", "above_valence_edge_in_hse06_ev": 0.97, "below_conduction_edge_in_hse06_ev": 3.14}, {"from_charge": "0", "to_charge": "−1", "above_valence_edge_in_hse06_ev": 3.73, "below_conduction_edge_in_hse06_ev": 0.38}, {"from_charge": "−1", "to_charge": "0", "above_valence_edge_in_hse06_ev": 2.27, "below_conduction_edge_in_hse06_ev": 1.83}, {"from_charge": "−2", "to_charge": "−1", "above_valence_edge_in_hse06_ev": 0.91, "below_conduction_edge_in_hse06_ev": 3.19}], "u_by_charge_in_hse06_ev": {"−1": 0.28}, "states_in_hse06": [{"charge": "+1", "unpaired_electrons": 1, "carriers": "on or beside the defect", "lowest_of_the_charges_tried_at_fermi_levels": "below 0.05 eV", "formation_energy_in_r2scan_ev": -0.98, "correction_included_in_hse06_ev": 0.27, "bonds_of_the_added_Ti": "N at 1.75, N at 1.90, N at 1.90, N at 2.07 Å", "atoms_with_most_spin": [{"atom": "N54", "spin": 0.6, "from_the_added_atom_angstrom": 1.7, "bonds": "Si at 1.72, Ti at 1.75 Å"}, {"atom": "N25", "spin": 0.3, "from_the_added_atom_angstrom": 1.9, "bonds": "Si at 1.69, Si at 1.76, Ti at 1.90 Å"}, {"atom": "Ti112", "spin": -0.12}], "other_minima": [{"uncorrected_energy_over_this_in_hse06_ev": -0.37, "unpaired_electrons": 1, "carriers": "some trapped elsewhere in the film"}], "unpaired_electrons_tried_in_either_method": [1], "starts": {"HSE06": 3, "r²SCAN": 16}, "largest_force_ev_per_angstrom": 0.017, "relaxed_positions_of_atoms_that_moved_over_0.15_angstrom": {"N10": [5.23, 8.9, 4.53], "N24": [8.05, 9.73, 2.92], "N25": [8.32, 8.11, 5.79], "N54": [7.0, 10.31, 5.81], "Si92": [7.8, 1.91, 6.18], "Ti112": [7.12, 9.03, 4.63]}}, {"charge": "0", "unpaired_electrons": 0, "lowest_of_the_charges_tried_at_fermi_levels": "above 0.05 eV and below 2.99 eV", "formation_energy_in_r2scan_ev": -1.15, "bonds_of_the_added_Ti": "N at 1.72, N at 1.93, N at 1.93, N at 2.08 Å", "unpaired_electrons_tried_in_either_method": [0], "starts": {"HSE06": 2, "r²SCAN": 7}, "largest_force_ev_per_angstrom": 0.018, "relaxed_positions_of_atoms_that_moved_over_0.15_angstrom": {"N10": [5.26, 8.9, 4.54], "N24": [8.07, 9.74, 2.94], "N25": [8.32, 8.1, 5.77]}}, {"charge": "−1", "unpaired_electrons": 1, "carriers": "on or beside the defect", "lowest_of_the_charges_tried_at_fermi_levels": "above 2.99 eV and below 3.27 eV", "formation_energy_in_r2scan_ev": 1.41, "correction_included_in_hse06_ev": 0.12, "bonds_of_the_added_Ti": "N at 1.80, N at 1.98, N at 1.99, N at 2.16 Å", "atoms_with_most_spin": [{"atom": "Ti112", "spin": 0.79}], "unpaired_electrons_tried_in_either_method": [1], "starts": {"HSE06": 2, "r²SCAN": 10}, "largest_force_ev_per_angstrom": 0.015, "relaxed_positions_of_atoms_that_moved_over_0.15_angstrom": {"N10": [5.21, 8.94, 4.49], "N24": [8.12, 9.75, 2.89], "N25": [8.36, 8.07, 5.78]}}, {"charge": "−2", "unpaired_electrons": 0, "carriers": "on or beside the defect", "lowest_of_the_charges_tried_at_fermi_levels": "above 3.27 eV", "formation_energy_in_r2scan_ev": 3.93, "correction_included_in_hse06_ev": 0.54, "bonds_of_the_added_Ti": "N at 1.86, N at 1.94, N at 1.94, N at 2.28, Si at 2.58 Å", "other_minima": [{"uncorrected_energy_over_this_in_hse06_ev": -0.04, "unpaired_electrons": 2, "carriers": "some trapped elsewhere in the film"}], "unpaired_electrons_tried_in_either_method": [0, 2], "starts": {"HSE06": 2, "r²SCAN": 16}, "largest_force_ev_per_angstrom": 0.017, "relaxed_positions_of_atoms_that_moved_over_0.15_angstrom": {"N4": [9.2, 1.11, 1.89], "N10": [5.25, 8.99, 4.53], "N24": [8.16, 9.54, 2.93], "N25": [8.36, 8.19, 5.79], "N27": [6.17, 10.64, 1.78], "N44": [8.37, 3.35, 5.44], "N48": [7.15, 2.53, 9.89], "N51": [7.3, 2.13, 3.02], "N54": [7.43, 11.2, 4.59], "N58": [7.6, 0.99, 7.58], "N64": [9.54, 1.43, 5.85], "Si75": [6.46, 10.39, 7.24], "Si80": [7.77, 0.41, 2.95], "Si81": [8.3, 1.33, 9.12], "Si92": [7.8, 1.67, 5.9], "Si104": [0.76, 1.52, 2.74], "Ti112": [7.1, 9.4, 4.94]}}]}